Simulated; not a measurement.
{"formula": "W4MoCr", "space_group": "P4/mmm", "property": "orbital make-up of the electronic states", "method": {"name": "r²SCAN, with Löwdin's projections of the states", "program": "our DFT code", "known_error": "In our tests on 61 crystals, our DFT code and VASP agreed within 0.05 eV on a centre and 1 point on a share nine times in ten, but another choice of orbitals often changes a share by 10 to 60% of itself, and typically moves a centre by 0.1 eV, or by 0.3 for an early metal's d and 0.7 for a metal's p."}, "notes": ["Our DFT code projects the states on free atoms' orbitals, made orthogonal by Löwdin's method, and our own script averages over energy, so counts and shares are approximate.", "A shell's centre is the mean energy of the middle 80% of its filled states, over all its element's atoms, and its marks are the means around their 10% and 90% points. Its count includes its share of the bonds, so a formally empty shell has one too.", "Energies are from the Fermi level, and states are counted down to −17 eV. A shell may have gaps between its marks, so its centre is a mean and needn't be a level. Weight in a distant band can pull a mark far out, and the centre too.", "Densities of states are of both spins, and are converged to about 5%, except beside narrow peaks and in dips. Those at the Fermi level are averaged over about 0.1 eV, so beside a steep edge they take in its tail.", "The rest of the states lies in shells that aren't named, such as most elements' outer s, or in no orbital, as between the atoms. Most metals' empty p shells aren't projected on, so their neighbours' counts and shares take in part of that weight.", "These states are calculated without spin–orbit coupling, which would split W 5d.", "The remaining notes are on the crystal's structure and ground state.", "r²SCAN puts the magnetic metals Cr, Fe and Co too low in energy beside many of their compounds, so one that has been made can seem unstable, most of all where that element is among its competing phases."], "values": {"filled_shells": {"W 5d": {"electrons_per_atom": 4.9, "centre_eV": -3.15, "lower_mark_eV": -5.3, "upper_mark_eV": -1.2}, "Mo 4d": {"electrons_per_atom": 5.2, "centre_eV": -3.15, "lower_mark_eV": -5.3, "upper_mark_eV": -1.3}, "Cr 3d": {"electrons_per_atom": 5.2, "centre_eV": -2.32, "lower_mark_eV": -4.5, "upper_mark_eV": -0.9}}, "states_at_the_fermi_level_per_eV_per_atom": 0.5, "mean_states_per_eV_per_atom_in_ranges_from_the_fermi_level": {"−1.5 to 0 eV": 0.57, "−0.3 to 0 eV": 0.47, "0 to 0.3 eV": 0.47, "0 to 1.5 eV": 0.95}, "shares_at_the_fermi_level_percent": {"W 5d": 52, "Cr 3d": 24, "Mo 4d": 11, "the rest": 12}, "states_at_the_fermi_level_per_eV_per_atom_of_its_element": {"W 5d": 0.39, "Mo 4d": 0.34, "Cr 3d": 0.73}}, "structure": {"cell": {"a": 3.119, "c": 9.347}, "sites": [["W", "2g", 0, 0, 0.3415], ["W", "2h", 0.5, 0.5, 0.1704], ["Mo", "1a", 0, 0, 0], ["Cr", "1d", 0.5, 0.5, 0.5]], "relaxed_in": "r²SCAN", "starting_structure": "a calculated one from the Alexandria database"}, "ground_state": {"method": "r²SCAN", "program": "our DFT code", "energy_above_hull_meV_per_atom": 86, "magnetic_order": "none"}, "notes_on_the_results": {"notes": ["Within 1.5 eV of the Fermi level the density of states, per eV and atom and averaged over about 0.1 eV, is highest (1.61) at +1.45 eV. Within 1.5 eV of the Fermi level it is lowest (0.36) at −0.75 eV."]}, "run_times": {"this_property": ["Our DFT code, r²SCAN single point with density of states (6 atoms, 484 k-points, 3,087-point k-mesh for the density of states): 29 s on 4 vCPUs (AMD EPYC)."]}}